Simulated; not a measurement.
{"formula": "La2MgIr3Ge4", "space_group": "P-4m2", "property": "plasma frequency and Fermi velocity", "method": {"name": "r²SCAN", "program": "The DFT code and BoltzTraP2 26.3.1", "known_error": "In our tests on 28 metals, its plasma frequencies missed the measured ones by 13% in the median and were mostly too high, most of all in the magnets Fe and FeSn, at 1.7 and 2.6 times the measured."}, "notes": ["BoltzTraP2 interpolated the bands from 252 irreducible k-points. The sums over the Fermi surface are at 300 K, without spin–orbit coupling. The plasma frequency is Drude's, unscreened. All electrons are taken to have one mean free path λ, which isn't calculated. Correlations that make electrons heavier are left out."], "structure": {"cell": {"a": 4.324, "c": 10.406}, "sites": [["La", "2g", 0, 0.5, 0.2625], ["Mg", "1a", 0, 0, 0], ["Ir", "1b", 0.5, 0.5, 0], ["Ir", "2g", 0, 0.5, 0.6198], ["Ge", "1c", 0.5, 0.5, 0.5], ["Ge", "1d", 0, 0, 0.5], ["Ge", "2g", 0, 0.5, 0.8566]], "relaxed_in": "r²SCAN", "starting_structure": "a calculated one from the Alexandria database"}, "values": {"plasma_frequency_eV": 3.74, "rms_fermi_velocity_1e5_m_per_s": 4.4, "resistivity_times_mean_free_path_1e-16_ohm_m2": 16.5, "lowest_plasma_frequency_eV": 2.01, "highest_plasma_frequency_eV": 4.36, "resistivity_times_mean_free_path_along_best_axis_1e-16_ohm_m2": 12.6, "resistivity_times_mean_free_path_along_worst_axis_1e-16_ohm_m2": 43.5}, "ground_state": {"method": "r²SCAN", "program": "dft", "energy_above_hull_meV_per_atom": 44, "magnetic_order": "none"}, "notes_on_the_results": {"notes": ["The plasma frequency is 4.36 eV in the ab plane and 2.01 along c, with a root mean square of 3.74. On their own k-mesh, these sums have 0.54 states per eV and atom at the Fermi level.", "The resistivity times λ is 12.6 × 10⁻¹⁶ Ω m² in the ab plane and 43.5 along c, with a harmonic mean of 16.5."]}, "run_times": {"this_property": ["r²SCAN single point with band energies (10 atoms, 256 k-points, bands at 50 k-points): 23 s on 4 vCPUs (AMD EPYC).", "r²SCAN single point with band energies, 4 runs (10 atoms, 256 k-points): from 13 s (bands at 115 k-points) to 33 s (bands at 320 k-points) on 16 vCPUs (AMD EPYC), summing to 94 s.", "BoltzTraP2, band interpolation and Boltzmann transport, 3 runs (10 atoms, 7 bands): from 3 s (50 irreducible k-points) to 4 s (252 irreducible k-points) on 4 vCPUs (Intel Xeon), summing to 10 s.", "Together these used 27 vCPU-minutes."]}}